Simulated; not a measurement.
{"formula": "Pd14AuZn", "space_group": "Amm2", "property": "magnetic ground state among collinear orders", "method": {"name": "r²SCAN", "program": "dft", "known_error": "On metals with no moment on V to Ni or in an f shell in our tests, it told rightly whether a magnet has a net moment or is an antiferromagnet in 4 of 7, gave moments to 7 of 18 that have no magnetic order, and made weak magnets' moments several times too large. Its competing phases and elements may have used any of our builds. Put on one zero, their energies agreed within 0.13 meV per atom in nine of ten, but about one magnetic run in fifty ended in another state."}, "notes": ["The moments are spins alone, and a site's is that within a sphere whose radius is about 0.4 of its atom's shortest bond.", "A label such as Pd1 counts that element's sites, in the structure's order.", "The values with spin–orbit coupling rest on a further run, with no atom moved and the spins started along c. All the others leave it out."], "caution": "Some of these results are doubtful; see the notes after them.", "values": {"magnetic_order": "ferromagnetic", "kind_of_order_is_decided_in_this_method": false, "net_moment_μB_per_formula_unit": 4.19, "magnetisation_T": 0.2, "site_moments_μB": {"Pd1": 0.38, "Pd2": 0.36, "Pd3": 0.3, "Pd4": 0.31, "Pd5": 0.41, "Pd6": 0.22, "Pd7": 0.29, "Au": 0.03}, "spin_polarisation_at_fermi_level_percent": -65, "with_spin_orbit": {"sizes_of_spin_moments_μB": {"Pd": {"from": 0.2, "to": 0.38}}, "net_spin_moment_μB_per_formula_unit": 3.69}, "without_it_on_the_same_k_points": {"sizes_of_spin_moments_μB": {"Pd": {"from": 0.21, "to": 0.4}}, "net_spin_moment_μB_per_formula_unit": 3.96}, "list_of_orders": [{"order": "parallel spins", "energy_meV_per_magnetic_atom": 0}, {"order": "spins opposed in all of the Pd4–Pd4 pairs at 4.49 Å (0.3 μB on only 6/7 of the Pd)", "energy_meV_per_magnetic_atom": 3.3}, {"order": "no moments", "energy_meV_per_magnetic_atom": 8.7}]}, "structure": {"cell": {"a": 9.096, "b": 5.524, "c": 9.569}, "sites": [["Pd", "2a", 0, 0, 0], ["Pd", "2a", 0, 0, 0.5004], ["Pd", "4c", 0.2477, 0, 0.1659], ["Pd", "4c", 0.2531, 0, 0.6678], ["Pd", "4d", 0, 0.2493, 0.7504], ["Pd", "4e", 0.5, 0.2488, 0.0819], ["Pd", "8f", 0.2514, 0.2473, 0.9163], ["Au", "2b", 0.5, 0, 0.3313], ["Zn", "2b", 0.5, 0, 0.8324]], "relaxed_in": "r²SCAN", "starting_structure": "a calculated one from the Alexandria database"}, "ground_state": {"method": "r²SCAN", "program": "dft", "energy_above_hull_meV_per_atom": 25}, "notes_on_the_results": {"notes": ["By their coarse meshes of k-points, the list's energies can be several meV off.", "The polarisation is averaged over about 0.1 eV, and is negative since it favours the minority spin.", "The magnetic order is undecided, since the lowest states are too close to rank with confidence. One of them has opposed spins and no net moment, and the values are for another. DFT often gives a metal weak moments that the real one lacks, so this one's may not be real.", "This is the lowest state found from 51 collinear starts. The list's distances and energies, per Pd, are from rougher runs with fewer k-points, on the structure relaxed from parallel spins. With the full k-points, and relaxed only where that promised a gain, the best other state lies 3.5 meV per Pd higher."]}}